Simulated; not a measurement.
{"formula": "CdZn7Se8", "space_group": "F-43m", "property": "point defect", "of": {"defect": "interstitial Zn"}, "method": {"name": "r²SCAN supercell at one k-point, searched from several starting structures in PBEsol, corrected for its size, and set against HSE06's band edges", "program": "VASP 6.6.1, with our DFT code for the band edges and the permittivity, and pydefect 0.10.1 for the correction", "known_error": "This sort of defect wasn't checked systematically, but donors' levels deeper than 0.1 eV were 0.4 eV from measured ones on average, and anion vacancies' 0.6 eV; formation energies were 0.5 eV off for Schottky and Frenkel pairs, nearly all in halides, and a like calculation of neutral oxygen vacancies was 0.8 eV off."}, "notes": ["Charges from +2 to 0 were calculated, in a supercell of 64 atoms whose images lie 11.5 Å apart. There, at one mean-value k-point, away from Γ, VASP relaxed six defect structures with PBEsol, and then, with r²SCAN, the best at each charge that the defect held. A relaxation stops, often at its first step in the second functional, once it is predicted to gain under 4 meV more in the first or 8 meV in the second, and that gain is counted. One that runs out of steps may have up to 50 meV left. The size correction (after Kumagai and Oba) uses a static permittivity of 9.6.", "Only its likeliest places were calculated, so a lower one may have been missed. Only the nearest neighbours are listed, so longer bonds may be left out.", "The remaining notes are on the crystal's structure and ground state.", "The gap in r²SCAN is typically 20 to 30% too narrow, by our tests."], "caution": "Some of these results are doubtful; see the notes after them.", "structure": {"cell": {"a": 11.452}, "sites": [["Cd", "4a", 0, 0, 0], ["Zn", "4b", 0.5, 0.5, 0.5], ["Zn", "24g", 0.0007, 0.25, 0.25], ["Se", "16e", 0.3749, 0.3749, 0.3749], ["Se", "16e", 0.8692, 0.8692, 0.8692]], "relaxed_in": "r²SCAN", "starting_structure": "an ordered model of a disordered alloy, made by putting other elements into a structure from the Materials Project or the Crystallography Open Database and relaxing it with the learned potential PET-OMat"}, "values": {"host_band_gap_eV": 2.21, "stable_charges": [2, 0], "further_charges_may_be_stable": true, "transition_levels": [{"charges": "+2/0", "above_valence_band_eV": 2.11, "below_conduction_band_eV": 0.1}], "formation_energy_with_fermi_level_at_valence_band_top_eV": {"+2": -0.81, "0": 3.41}, "formation_energy_with_fermi_level_in_mid_gap_eV": 1.4, "growth_for_these_energies": {"favours_the_defect": "most", "chemical_potentials_from_elements_at_0_K_eV": {"Zn": -0.17}, "in_equilibrium_with": ["the phases into which the crystal would decompose, in its place", "elemental Cd", "solid ZnSe from the Materials Project"]}, "opposite_growth": {"chemical_potentials_from_elements_at_0_K_eV": {"Zn": -1.7}, "in_equilibrium_with": ["the phases into which the crystal would decompose, in its place", "elemental Se", "solid CdSe from the Materials Project"], "adds_to_formation_energy_eV": 1.53}}, "ground_state": {"method": "r²SCAN", "program": "our DFT code", "energy_above_hull_meV_per_atom": 12, "magnetic_order": "none"}, "notes_on_the_results": {"notes": ["Aligned by the mean electrostatic potential, HSE06's valence-band top lies 0.32 eV below r²SCAN's, and its conduction-band bottom 0.22 eV above r²SCAN's, whose gap is 1.67 eV with the supercell's settings. Unless it is said below, a deep level stays put while those edges move, so its depth changes by that edge's shift.", "The level (+2/0) takes more than one electron at once, but there the charge +1 lies 0.02 eV higher by a hydrogen-like estimate, so near that a negative U isn't shown.", "At a charge of +2, it has 4 Se at 2.43 Å. At a charge of 0, it has 4 Se at 2.68 to 2.72 Å, 5 Zn at 2.70 to 2.98 Å and 1 Cd at 2.83 Å.", "These energies put the crystal 12 meV per atom above its competing phases of other formulas, which is within the functional's error, so it is taken as level with them, which narrows the chemical potentials' range or fixes them. From its element at 0 K, whatever else that would form, it costs 0.17 eV less.", "No run was made at a negative charge, since the search stops where PBEsol shows no level of the defect's own for more electrons, so such a state isn't ruled out.", "With the Fermi level less than 0.41 eV above the valence-band top its energy is below zero, so it would form until it had pushed the Fermi level back."]}, "run_times": {"this_property": ["Our DFT code, r²SCAN single point (16 atoms, 3×3×3 k-mesh): 6 s on 4 vCPUs (AMD EPYC).", "Our DFT code, HSE06 single point (16 atoms, 3×3×3 k-mesh): 28 s on 16 vCPUs (AMD EPYC).", "Our DFT code, r²SCAN single point with band energies (16 atoms, 4×4×4 k-mesh, bands at 4 k-points): 8 s on 4 vCPUs (AMD EPYC).", "Our DFT code, r²SCAN DFPT Γ-point phonons, permittivity and Born charges with their ground state (16 atoms, 4×4×4 k-mesh, 4×4×4 k-mesh for the density and further k-points of its own for the field's response): 78 s on 16 vCPUs (AMD EPYC).", "pydefect, finite-size charge corrections, 6 runs: 3 to 4 s each on 4 vCPUs (AMD EPYC), summing to 19 s.", "Its runs, timed or not, include those on the perfect crystal, and any on an element, but not those behind its hull of competing phases."]}}